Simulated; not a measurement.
{"formula": "Rb2NaMnO4", "space_group": "P2_1/m", "property": "dielectric response", "method": {"name": "r²SCAN+U (U = 1.7 eV on Mn) finite displacements for the vibrations and the Born charges, by forces and Berry phases, and HSE06 perturbation theory for the electronic permittivity, at 0 K, in its magnetic order", "program": "dft", "known_error": "In our tests of this method on magnetic insulators in which HSE06 gave a value, most of them with a U, the electronic permittivity was typically 5% from the measured one (12 crystals, whose mean errors reached 10%), and the static one typically 7% (15, many measured at room temperature, whose mean errors reached 21%)."}, "notes": ["Perturbation theory here doesn't take r²SCAN with spin, so the electronic permittivity is HSE06's, on the same structure.", "The indices and the reflectance, at normal incidence, hold well below the gap and above the vibrations, and the polarisability is by Clausius and Mossotti's relation. A single permittivity is a mean over directions, and the single index and the reflectance follow from the mean electronic permittivity. The principal indices are listed lowest first, and the birefringence is their spread.", "Tensors have x along a and y in the plane of a and b, and a Born tensor is that of the atom at its site's listed position, with a row for each direction of the field. An element's sites are numbered in the structure's order.", "The listed frequencies are harmonic, at Γ and transverse, with each degenerate set given once. Stability away from Γ wasn't calculated.", "The remaining notes are on the crystal's structure and ground state.", "In our tests on oxides, the gap in r²SCAN with a U missed measured ones by 0.5 eV on average, and was about as often too wide as too narrow.", "r²SCAN+U can choose the wrong magnetic order, or give one to a crystal that really has none."], "caution": "The crystal's structure or ground state is in some doubt; see the notes after the results.", "values": {"static_permittivity": 7.69, "electronic_permittivity": 2.77, "ionic_permittivity": 4.92, "refractive_index": 1.67, "principal_refractive_indices": [1.65, 1.668, 1.678], "birefringence": 0.028, "reflectance_below_the_gap": 0.062, "electronic_polarisability_Å3_per_formula_unit": 12.3, "static_permittivity_tensor": [[8.86, 0, -0.49], [0, 7.58, 0], [-0.49, 0, 6.63]], "electronic_permittivity_tensor": [[2.72, 0, 0], [0, 2.78, 0], [0, 0, 2.81]], "born_charges_e": [{"site": "Rb1", "mean": 1.28, "tensor": [[1.05, 0, -0.04], [0, 1.32, 0], [0.04, 0, 1.48]]}, {"site": "Rb2", "mean": 1.18, "tensor": [[1.24, 0, 0.03], [0, 1.23, 0], [0, 0, 1.06]]}, {"site": "Na", "mean": 1.19, "tensor": [[1.28, 0, 0.12], [0, 1.04, 0], [0.06, 0, 1.24]]}, {"site": "Mn", "mean": 2.89, "tensor": [[2.77, 0, -0.01], [0, 2.96, 0], [-0.02, 0, 2.94]]}, {"site": "O1", "mean": -1.61, "tensor": [[-1.05, 0, 0.02], [0, -1.05, 0], [0.04, 0, -2.74]]}, {"site": "O2", "mean": -1.62, "tensor": [[-2.45, 0, 0.51], [0, -1.11, 0], [0.43, 0, -1.32]]}, {"site": "O3", "mean": -1.65, "tensor": [[-1.43, 0.51, -0.31], [0.66, -2.2, 0.57], [-0.27, 0.39, -1.33]]}], "infrared_active_frequencies_cm-1": [66, 73, 92, 99, 102, 122, 127, 133, 163, 217, 235, 248, 297, 322, 329, 345, 357, 751, 791, 799, 813], "permittivity_that_each_adds": [0.92, 0.01, 0.57, 0.71, 0.23, 0.26, 0.45, 0.18, 0.1, 0.19, 0.22, 0.34, 0.03, 0.06, 0.02, 0.11, 0.08, 0.17, 0.12, 0.14, 0.01], "other_optical_frequencies_cm-1": [39, 56, 57, 80, 89, 91, 106, 112, 128, 153, 165, 169, 216, 226, 239, 303, 333, 340, 353, 360, 775, 785, 810, 821], "highest_polar_longitudinal_frequency_cm-1": 861}, "structure": {"cell": {"a": 5.903, "b": 5.963, "c": 7.869, "beta": 92.45}, "sites": [["Rb", "2e", 0.1298, 0.25, 0.1749], ["Rb", "2e", 0.6953, 0.25, 0.489], ["Na", "2e", 0.6205, 0.25, 0.9702], ["Mn", "2e", 0.2015, 0.25, 0.7446], ["O", "2e", 0.2002, 0.25, 0.5307], ["O", "2e", 0.9338, 0.25, 0.8145], ["O", "4f", 0.3423, 0.0218, 0.8242]], "relaxed_in": "r²SCAN+U (U = 1.7 eV on Mn)", "starting_structure": "a measured one from the Crystallography Open Database"}, "ground_state": {"method": "r²SCAN+U", "program": "dft", "energy_above_hull_meV_per_atom": 0, "magnetic_order": "ferromagnetic", "kind_of_order_is_decided_in_this_method": false}, "notes_on_the_results": {"notes": ["Of the 4.92 that the ions add to the mean permittivity, 0.92 comes from the vibration at 66 cm⁻¹ (kinetic energy 80% Rb and 11% O), 0.71 from that at 99 cm⁻¹ (39% Rb, 31% O, 16% Na and 13% Mn) and 0.57 from that at 92 cm⁻¹ (60% Rb and 25% O). The polar vibrations' mean frequency, weighted by what each adds and taken over inverse squares, is 104 cm⁻¹.", "The lowest optical vibration's kinetic energy is 66% Rb and 20% O, and the highest one's 81% O and 18% Mn.", "The structure's symmetry forbids piezoelectricity.", "For comparison, the crystal was relaxed again and calculated wholly in PBEsol, with a U of 3.9 eV on Mn. Its volume there is 0.3% smaller. Its gap on the k-mesh is then 1.85 eV. That gives a mean electronic permittivity of 3.09 and a static one of 8.38, with the lowest vibration at 49 cm⁻¹. That relaxation, and any run in PBEsol with phonons or Berry phases, count in this record's times, but not in its values.", "The remaining notes are on the crystal's structure and ground state.", "The magnetic order is undecided, since the lowest states are too close to rank with confidence.", "The gap depends on the order: in r²SCAN+U and on the same k-points, another state, with opposed spins and no net moment, has a gap that is 0.18 eV wider."]}, "run_times": {"this_property": ["r²SCAN+U finite-difference Γ-point phonons with their ground state (16 atoms, 60 k-points, spin-polarised): 4.2 min on 16 vCPUs (AMD EPYC).", "r²SCAN+U single point with Berry-phase polarisation, 31 runs (16 atoms, 100 k-points, spin-polarised): 11 to 28 s each on 16 vCPUs (AMD EPYC), summing to 11 min.", "HSE06 single point (16 atoms, 18 k-points, spin-polarised): 2.1 min on 16 vCPUs (Intel Xeon).", "HSE06 DFPT permittivity and Born charges with their ground state (16 atoms, 18 k-points, further k-points of its own for the field's response, spin-polarised): 3.8 min on 32 vCPUs (Intel Xeon).", "PBEsol+U single point, 4 runs (16 atoms, spin-polarised): from 8 s (24 k-points, light settings) to 14 s (36 k-points) on 4 vCPUs (AMD EPYC), summing to 43 s.", "PBEsol+U single point (16 atoms, 150 k-points, spin-polarised): 12 s on 16 vCPUs (AMD EPYC).", "PBEsol+U search for the lowest filling of the orbitals, 2 runs (16 atoms, 12 k-points, spin-polarised, light settings): 7 s each on 4 vCPUs (AMD EPYC).", "PBEsol+U relaxation (16 atoms, 36 k-points, spin-polarised, 6 steps): 15 s on 16 vCPUs (AMD EPYC).", "PBEsol+U single point with band energies, 3 runs (16 atoms, 150 k-points, spin-polarised): from 14 s (bands at 9 k-points) to 21 s (bands at 99 k-points) on 16 vCPUs (AMD EPYC), summing to 52 s.", "PBEsol+U DFPT Γ-point phonons, permittivity and Born charges with their ground state (16 atoms, 60 k-points, further k-points of its own for the field's response, spin-polarised): 1.9 min on 16 vCPUs (AMD EPYC).", "Together these used 7.5 vCPU-hours."]}}